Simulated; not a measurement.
{"material": "amorphous SiO₂/largely crystalline HfO₂ with an oxide layer of 50% B and 50% La", "family": "dipole layers between amorphous silica and largely crystalline hafnia", "design": {"dopant": "B", "codopant": "La", "share": 50}, "added_cations_1e14_per_cm2": {"B": 3.63, "La": 3.63}, "method": "Learned potentials made this structure. NEP89 quenched the two films, and PET-MAD relaxed them, and then, with every mass set to 25 u, melted the middle of the stack at 5000 K, held it at 3200 K for 4.5 ps, cooled it to 1400 K in 9 ps and then to 100 K, and relaxed it. r²SCAN at 500 eV (PAW, Γ point, dipole correction) then relaxed it for up to 12 steps, towards 0.12 eV/Å. Atoms tagged 0 stayed where the potentials put them, and those tagged 2 moved as one body. The undoped stacks' and crystalline oxides' values were calculated beforehand in the DFT code, with the same PAW files. A threshold shift is the vacuum step of a blank, which is the same stack with a layer of HfO₂, less this stack's.", "check_against_measurements": "This method missed its check: for six elements, differences between mean shifts were 0.32 V off, where 0.25 was allowed and predicting no change gives 0.44. That supports a large change's direction, and not its size. The other quantities are unchecked.", "limits": "There is no silicon channel, gate metal or fixed charge, and the layer was put at the interface by hand. The potentials have no explicit long-range electrostatics. PET-MAD's energies favour large dipoles more than r²SCAN's do, so it probably exaggerates differences between layers. The slab's free faces can set its gap. The melt's height is fixed by an assumed volume for each oxide, which the added thickness mostly repeats.", "note": "This is one small glass. Its step scatters from glass to glass by 0.6 to 1.2 V, depending on the layer, so only the mean of many is a prediction. A state's shares are as the DFT code divides it among the atoms, and another division would give other shares.", "zero_of_the_shifts": "The blank only adds HfO₂ to HfO₂, which should shift nothing, yet its vacuum step lies 0.26 ± 0.05 V from that of the stack with no layer, for an unknown cause. So the zero of these shifts is unsure by about that much, and those from the blank were mostly more negative than the measured ones.", "threshold_shift_of_all_cells_V": {"mean": -0.439, "standard_error": 0.071, "cells": 127, "mean_from_the_stack_with_no_layer": -0.179}, "r2SCAN": {"vacuum_step_hafnia_less_silica_eV": 0.602, "slab_gap_eV": 3.475, "highest_filled_state_shares": {"O": 0.93, "Si": 0.0, "Hf": 0.05, "La": 0.02, "B": 0.0}, "lowest_empty_state_shares": {"O": 0.69, "Si": 0.31, "Hf": 0.0, "La": 0.0, "B": 0.0}, "threshold_shift_V": -1.149, "largest_force_left_eV_per_angstrom": 0.075, "dopants": {"B": {"effective_coordination_number": 2.95, "oxygen_bond_angstrom": 1.377, "share_of_its_oxygens_on_Si": 0.17, "share_of_its_oxygens_on_Hf": 0.67}, "La": {"effective_coordination_number": 5.1, "oxygen_bond_angstrom": 2.427, "share_of_its_oxygens_on_Si": 0.27, "share_of_its_oxygens_on_Hf": 0.73}}, "Si_O_Si_bridges": 43, "oxygens_on_one_Si": 9, "O_O_bonds": 0}, "structure_from_the_learned_potentials": {"cell_angstrom": [10.5, 10.5, 29.0], "elements": "O O Si Si O O O O O Si O O O Si Si Si O O Si O Si O O Si O Si O Si O O O O O O O Si Si O Si O Si Si Si O O O Si Si O Si O O O O Si O O Si O O O O O O Si O O O O O Si O Hf O O O O Hf Hf Hf O O O O O Hf O Hf O Hf O O O O Hf Hf O O Hf O O O Hf Hf Hf O O O O Hf O O Hf O O Hf Hf O O O O O O O O Hf O Hf O O O O Hf O O O Hf Hf O Hf O O Hf O La La O O O O B B B O La O O O O B O La O O", "tags": "01011100010100111110101100111011011000000010000101000001101110110101001122121222111121212111222212121112122211222112112212211112111212212221121211111111111111111111", "positions_angstrom": [[4.548, 9.423, 6.249], [9.706, 3.445, 9.395], [1.286, 8.733, 8.858], [0.748, 2.949, 9.48], [6.494, 0.662, 9.844], [6.785, 1.991, 12.262], [8.358, 1.677, 8.419], [8.595, 7.397, 7.712], [8.01, 4.345, 7.524], [3.999, 5.913, 10.12], [7.079, 8.586, 5.759], [1.341, 2.454, 10.848], [4.397, 6.359, 8.636], [4.321, 5.8, 7.139], [4.986, 8.006, 12.01], [6.114, 1.835, 10.857], [8.655, 8.828, 10.09], [0.228, 5.8, 11.334], [9.144, 6.12, 11.598], [0.946, 1.65, 8.401], [9.052, 7.549, 9.213], [2.76, 8.645, 8.17], [6.016, 3.079, 9.714], [1.416, 1.901, 12.419], [8.089, 6.135, 5.533], [7.242, 4.876, 6.18], [6.482, 8.602, 11.807], [4.361, 2.866, 9.646], [2.74, 6.326, 15.113], [6.336, 0.711, 5.277], [4.975, 6.568, 11.2], [3.865, 9.044, 11.445], [6.229, 2.314, 7.316], [8.414, 4.92, 12.346], [2.527, 6.529, 10.405], [0.662, 1.818, 6.79], [0.393, 9.435, 6.183], [3.767, 2.085, 8.251], [6.037, 2.273, 5.719], [2.039, 2.406, 6.214], [8.977, 3.139, 7.988], [6.831, 1.205, 8.317], [2.272, 9.414, 11.734], [0.237, 0.528, 5.884], [6.647, 10.227, 7.696], [4.456, 2.57, 5.578], [3.451, 2.866, 6.833], [8.102, 8.888, 11.722], [1.895, 8.942, 5.741], [1.121, 5.891, 10.008], [9.952, 2.892, 6.705], [6.951, 3.549, 5.207], [3.434, 4.455, 7.116], [9.718, 8.455, 5.59], [8.378, 7.651, 6.125], [4.421, 1.883, 10.986], [3.813, 4.301, 10.13], [3.227, 8.516, 6.596], [9.379, 2.0, 15.606], [1.338, 4.519, 9.176], [10.409, 1.821, 12.978], [3.613, 6.975, 6.269], [2.142, 0.417, 12.33], [8.524, 10.216, 12.461], [6.135, 9.835, 6.198], [8.659, 6.223, 10.02], [0.512, 7.299, 9.034], [8.856, 7.539, 12.3], [0.296, 9.447, 7.796], [5.799, 5.492, 6.573], [4.338, 6.455, 14.658], [1.446, 9.38, 10.302], [1.55, 0.036, 22.263], [5.385, 8.791, 21.784], [7.592, 0.901, 17.81], [0.181, 0.04, 23.736], [4.883, 5.044, 14.191], [9.387, 1.786, 23.364], [1.549, 7.037, 22.262], [9.387, 8.785, 23.366], [6.766, 7.376, 20.114], [2.089, 1.787, 18.325], [9.357, 10.302, 19.465], [10.347, 9.196, 15.807], [5.43, 7.04, 23.742], [7.483, 6.801, 18.325], [8.242, 0.036, 23.792], [3.536, 5.383, 19.781], [2.662, 1.786, 21.98], [10.143, 8.56, 19.82], [4.418, 3.625, 19.752], [6.684, 3.193, 16.484], [0.182, 7.039, 23.737], [8.241, 3.537, 23.79], [4.134, 8.785, 23.367], [6.798, 7.037, 22.268], [7.163, 3.243, 20.043], [0.134, 5.292, 21.779], [8.192, 1.425, 19.606], [7.91, 1.787, 21.98], [3.975, 7.465, 19.795], [1.406, 9.977, 20.022], [8.729, 3.823, 16.099], [1.549, 3.537, 22.263], [2.528, 8.653, 19.053], [8.241, 7.036, 23.793], [5.43, 0.038, 23.741], [7.91, 5.288, 21.979], [5.868, 8.347, 17.764], [2.054, 4.767, 16.281], [7.912, 8.786, 21.98], [5.43, 3.538, 23.742], [4.134, 5.286, 23.368], [0.178, 4.453, 16.722], [1.872, 3.886, 20.189], [4.134, 1.785, 23.369], [5.539, 8.958, 19.738], [5.488, 5.614, 18.537], [0.135, 8.791, 21.78], [5.384, 5.291, 21.785], [1.415, 7.173, 20.1], [0.181, 3.538, 23.735], [2.989, 3.537, 23.79], [3.927, 10.18, 19.462], [8.78, 7.99, 17.225], [6.097, 3.762, 18.466], [9.172, 6.82, 19.513], [6.799, 0.036, 22.269], [6.707, 0.019, 20.209], [5.019, 1.917, 18.113], [3.522, 8.484, 17.118], [2.99, 0.036, 23.791], [8.494, 1.42, 13.643], [0.134, 1.791, 21.778], [2.663, 8.787, 21.976], [9.57, 2.604, 18.7], [9.386, 5.286, 23.365], [6.798, 3.537, 22.268], [5.383, 1.792, 21.784], [3.542, 1.768, 19.497], [7.016, 0.737, 14.786], [2.988, 7.036, 23.79], [6.211, 1.264, 16.483], [2.662, 5.287, 21.978], [10.427, 4.746, 19.281], [1.992, 8.97, 15.006], [8.013, 4.928, 17.812], [2.495, 2.827, 13.168], [7.861, 3.397, 14.072], [2.55, 5.41, 18.032], [8.409, 4.59, 13.682], [9.989, 8.504, 16.913], [3.036, 1.653, 15.765], [4.548, 7.663, 13.547], [4.681, 2.886, 13.627], [0.566, 8.512, 17.913], [2.021, 0.753, 15.756], [8.969, 5.287, 14.693], [1.695, 8.452, 12.862], [4.792, 7.964, 16.955], [2.903, 3.042, 15.909], [0.164, 0.98, 17.384], [4.328, 1.247, 15.426], [5.116, 7.075, 15.963]]}, "structure_after_r2SCAN": {"cell_angstrom": [10.5, 10.5, 29.0], "elements": "O O Si Si O O O O O Si O O O Si Si Si O O Si O Si O O Si O Si O Si O O O O O O O Si Si O Si O Si Si Si O O O Si Si O Si O O O O Si O O Si O O O O O O Si O O O O O Si O Hf O O O O Hf Hf Hf O O O O O Hf O Hf O Hf O O O O Hf Hf O O Hf O O O Hf Hf Hf O O O O Hf O O Hf O O Hf Hf O O O O O O O O Hf O Hf O O O O Hf O O O Hf Hf O Hf O O Hf O La La O O O O B B B O La O O O O B O La O O", "tags": "01011100010100111110101100111011011000000010000101000001101110110101001122121222111121212111222212121112122211222112112212211112111212212221121211111111111111111111", "positions_angstrom": [[4.548, 9.423, 6.249], [9.711, 3.435, 9.391], [1.286, 8.733, 8.858], [0.759, 2.958, 9.473], [6.491, 0.621, 9.821], [6.758, 1.838, 12.25], [8.358, 1.677, 8.419], [8.595, 7.397, 7.712], [8.01, 4.345, 7.524], [4.01, 5.885, 10.114], [7.079, 8.586, 5.759], [1.403, 2.51, 10.826], [4.397, 6.359, 8.636], [4.321, 5.8, 7.139], [4.985, 7.916, 12.042], [6.088, 1.765, 10.85], [8.607, 8.718, 10.09], [0.261, 5.747, 11.325], [9.16, 5.987, 11.572], [0.946, 1.65, 8.401], [9.062, 7.47, 9.216], [2.76, 8.645, 8.17], [6.011, 3.027, 9.717], [1.453, 1.886, 12.385], [8.089, 6.135, 5.533], [7.242, 4.876, 6.18], [6.48, 8.525, 11.888], [4.352, 2.838, 9.657], [2.797, 5.932, 15.014], [6.336, 0.711, 5.277], [5.018, 6.52, 11.164], [3.896, 8.986, 11.479], [6.229, 2.314, 7.316], [8.472, 4.754, 12.298], [2.542, 6.51, 10.395], [0.662, 1.818, 6.79], [0.393, 9.435, 6.183], [3.767, 2.085, 8.251], [6.037, 2.273, 5.719], [2.039, 2.406, 6.214], [8.977, 3.139, 7.988], [6.831, 1.205, 8.317], [2.306, 9.407, 11.733], [0.237, 0.528, 5.884], [6.647, 10.227, 7.696], [4.456, 2.57, 5.578], [3.451, 2.866, 6.833], [8.098, 8.752, 11.73], [1.895, 8.942, 5.741], [1.141, 5.873, 9.998], [9.952, 2.892, 6.705], [6.951, 3.549, 5.207], [3.434, 4.455, 7.116], [9.718, 8.455, 5.59], [8.378, 7.651, 6.125], [4.4, 1.826, 10.961], [3.808, 4.279, 10.095], [3.227, 8.516, 6.596], [9.402, 1.683, 15.487], [1.327, 4.53, 9.115], [10.43, 1.754, 12.865], [3.613, 6.975, 6.269], [2.22, 0.438, 12.218], [8.619, 10.072, 12.395], [6.135, 9.835, 6.198], [8.707, 6.111, 9.978], [0.512, 7.299, 9.034], [8.827, 7.387, 12.278], [0.296, 9.447, 7.796], [5.799, 5.492, 6.573], [4.38, 6.126, 14.545], [1.47, 9.359, 10.297], [1.679, -0.489, 22.141], [5.514, 8.265, 21.662], [7.733, 0.577, 17.708], [0.311, -0.485, 23.614], [4.952, 4.772, 13.958], [9.516, 1.261, 23.241], [1.678, 6.511, 22.14], [9.516, 8.259, 23.244], [6.869, 6.87, 19.994], [2.214, 1.242, 18.173], [9.493, 9.83, 19.272], [10.326, 8.862, 15.755], [5.559, 6.514, 23.62], [7.6, 6.332, 18.233], [8.371, -0.489, 23.67], [3.688, 4.884, 19.644], [2.791, 1.261, 21.857], [10.254, 8.089, 19.706], [4.542, 3.112, 19.673], [6.689, 2.771, 16.343], [0.312, 6.514, 23.614], [8.371, 3.012, 23.668], [4.264, 8.26, 23.245], [6.928, 6.511, 22.146], [7.271, 2.749, 19.943], [0.264, 4.767, 21.657], [8.344, 0.967, 19.541], [8.039, 1.261, 21.858], [4.084, 6.969, 19.671], [1.504, 9.472, 19.92], [8.766, 3.512, 15.994], [1.679, 3.011, 22.14], [2.642, 8.169, 18.964], [8.37, 6.51, 23.671], [5.56, -0.487, 23.619], [8.04, 4.762, 21.857], [5.981, 7.875, 17.663], [2.136, 4.301, 16.135], [8.042, 8.26, 21.858], [5.56, 3.013, 23.62], [4.263, 4.761, 23.246], [0.259, 4.023, 16.541], [2.026, 3.313, 20.069], [4.264, 1.26, 23.247], [5.645, 8.479, 19.644], [5.516, 5.091, 18.426], [0.264, 8.266, 21.658], [5.513, 4.766, 21.663], [1.512, 6.673, 19.965], [0.311, 3.012, 23.612], [3.118, 3.012, 23.668], [4.033, 9.691, 19.397], [8.846, 7.547, 17.144], [6.179, 3.249, 18.379], [9.29, 6.341, 19.388], [6.928, -0.49, 22.147], [6.872, -0.504, 20.077], [5.112, 1.412, 18.024], [3.636, 8.032, 17.027], [3.119, -0.489, 23.669], [8.543, 1.23, 13.591], [0.264, 1.266, 21.655], [2.792, 8.262, 21.854], [9.733, 2.161, 18.675], [9.515, 4.761, 23.242], [6.927, 3.012, 22.146], [5.512, 1.266, 21.662], [3.606, 1.293, 19.408], [7.052, 0.44, 14.631], [3.118, 6.511, 23.667], [6.307, 0.823, 16.399], [2.791, 4.762, 21.856], [10.621, 4.306, 19.166], [1.984, 8.499, 15.028], [8.08, 4.451, 17.719], [2.489, 2.808, 13.19], [7.921, 3.197, 13.996], [2.615, 4.87, 17.906], [8.45, 4.415, 13.639], [10.038, 8.098, 16.839], [3.124, 1.171, 15.714], [4.497, 7.445, 13.534], [4.721, 2.558, 13.689], [0.674, 8.035, 17.761], [2.087, 0.301, 15.627], [8.968, 5.101, 14.674], [1.69, 8.435, 12.822], [4.904, 7.511, 16.863], [3.014, 2.572, 15.844], [0.221, 0.572, 17.271], [4.408, 0.774, 15.37], [5.212, 6.633, 15.856]]}, "run_times": ["melt and quench of 2 cells with the learned potential PET-MAD, 64 runs (164 atoms): 2,577 to 6,967 s each on 4 vCPUs (AMD EPYC, Intel Xeon).", "r²SCAN relaxation, 128 runs (164 atoms): 108 to 1,309 s each on 16 vCPUs (AMD EPYC, Intel Xeon).", "HSE06 single point, 4 runs (164 atoms): 462 to 639 s each on 16 vCPUs (AMD EPYC)."]}